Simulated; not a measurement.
{"formula": "LaFe4Ga8", "space_group": "I4/mmm", "property": "plasma frequency and Fermi velocity", "method": {"name": "r²SCAN", "program": "The DFT code and BoltzTraP2 26.3.1", "known_error": "In our tests on 28 metals, its plasma frequencies missed the measured ones by 13% in the median and were mostly too high, most of all in the magnets Fe and FeSn, at 1.7 and 2.6 times the measured."}, "notes": ["BoltzTraP2 interpolated the bands from 1600 irreducible k-points. The sums over the Fermi surface are at 300 K, without spin–orbit coupling, averaged over magnetic domains. The plasma frequency is Drude's, unscreened. All electrons are taken to have one mean free path λ, which isn't calculated. Correlations that make electrons heavier are left out.", "These are the figures of the magnetic order that is given, and can change much with that order.", "The remaining notes are on the crystal's structure and ground state.", "r²SCAN puts the magnetic metals Cr, Fe and Co too low in energy beside many of their compounds, so one that has been made can seem unstable, most of all where that element is among its competing phases.", "r²SCAN can give a metal moments that are too large, or that the real one lacks, and can choose the wrong order."], "caution": "The crystal's structure or ground state is in some doubt; see the notes after the results.", "values": {"plasma_frequency_eV": 2.68, "rms_fermi_velocity_1e5_m_per_s": 3.31, "resistivity_times_mean_free_path_1e-16_ohm_m2": 24.4, "lowest_plasma_frequency_eV": 2.63, "highest_plasma_frequency_eV": 2.76, "resistivity_times_mean_free_path_along_best_axis_1e-16_ohm_m2": 22.6, "resistivity_times_mean_free_path_along_worst_axis_1e-16_ohm_m2": 25.3}, "structure": {"cell": {"a": 8.884, "c": 5.072}, "sites": [["La", "2a", 0, 0, 0], ["Fe", "8f", 0.25, 0.25, 0.25], ["Ga", "8i", 0.3449, 0, 0], ["Ga", "8j", 0.2649, 0.5, 0]], "relaxed_in": "r²SCAN", "starting_structure": "a calculated one from the Alexandria database"}, "ground_state": {"method": "r²SCAN", "program": "dft", "energy_above_hull_meV_per_atom": 52, "magnetic_order": "antiferromagnetic"}, "notes_on_the_results": {"notes": ["The plasma frequency is 2.63 eV in the ab plane and 2.76 along c, with a root mean square of 2.68. On their own k-mesh, these sums have 0.39 states per eV and atom at the Fermi level.", "The resistivity times λ is 25.3 × 10⁻¹⁶ Ω m² in the ab plane and 22.6 along c, with a harmonic mean of 24.4.", "The remaining notes are on the crystal's structure and ground state.", "In its magnetic order, a distortion strains the crystal by up to 0.3% and shifts atoms by up to 0.02 Å, which is averaged out in the structure that is given."]}, "run_times": {"this_property": ["r²SCAN single point with band energies, 13 runs (26 atoms, 250 k-points, spin-polarised): from 48 s (bands at 48 k-points) to 3.8 min (bands at 320 k-points) on 16 vCPUs (AMD EPYC), summing to 33 min.", "BoltzTraP2, band interpolation and Boltzmann transport, 5 runs (26 atoms): from 5 s (22 bands, 48 irreducible k-points) to 16 s (22 bands, 1,600 irreducible k-points) on 4 vCPUs (AMD EPYC), summing to 40 s.", "Together these used 8.8 vCPU-hours."]}}